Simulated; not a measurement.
{"formula": "AgPdSe3", "space_group": "C2/m", "property": "relaxed structure and formation energy", "method": {"name": "r²SCAN", "program": "dft", "known_error": "On compounds other than oxides and halides in our tests, it missed measured formation enthalpies by 0.06 eV per atom and volumes by 1.6% on average. Its competing phases and elements may have used any of our builds. Put on one zero, their energies agreed within 0.13 meV per atom in nine of ten, but about one magnetic run in fifty ended in another state."}, "notes": ["A learned potential took the relaxation's first steps, and DFT finished it. No distortion of lower symmetry was looked for, except any that an order of spins or orbitals brings, so the crystal may be unstable against one.", "The hull is built from a list of measured and predicted phases of these elements, in the same method. Most of those were relaxed by a learned potential and then loosely by DFT, which in a few left the potential's cell as it was.", "In our tests the cohesive energies of 22 transition metals missed by 0.4 eV per atom on average, and a compound carries its elements' errors in proportion.", "The states at the Fermi level are averaged over about 0.1 eV.", "A label such as Se1 counts that element's sites, in the structure's order.", "The formation energy is relative to fcc Ag, fcc Pd (ferromagnetic in r²SCAN, unlike the real metal; the moments lower that metal by about 10 meV per Pd atom) and trigonal Se.", "Our list of phases has no other structure of this formula, so none was compared."], "structure": {"cell": {"a": 6.96, "b": 12.258, "c": 5.915, "beta": 119.73}, "sites": [["Ag", "4i", 0.1237, 0, 0.2871], ["Pd", "4g", 0, 0.3329, 0], ["Se", "4i", 0.4841, 0, 0.2381], ["Se", "8j", 0.0784, 0.1877, 0.7383]], "relaxed_in": "r²SCAN", "before_relaxation": {"source": "a calculated one from the Alexandria database", "space_group": "C2/m", "cell": {"a": 7.014, "b": 12.375, "c": 5.98, "beta": 120.23}, "sites": [["Ag", "4i", 0.1251, 0, 0.2905], ["Pd", "4g", 0, 0.3324, 0], ["Se", "4i", 0.4832, 0, 0.2373], ["Se", "8j", 0.0784, 0.1875, 0.7412]]}}, "values": {"formation_energy_eV_per_atom": -0.18, "energy_above_hull_meV_per_atom": 60, "cohesive_energy_eV_per_atom": 3.09, "band_gap_eV": 0.0, "states_at_fermi_level_per_eV_per_atom": 0.35, "unenhanced_sommerfeld_coefficient_mJ_per_K2_per_mol_of_atoms": 0.81, "density_g_per_cm3": 6.84, "volume_Å3_per_atom": 21.91, "magnetic_order": "none", "dimensions_of_bonding": 3, "is_polar": false, "nearest_neighbours_Å": {"Se–Se": 2.47, "Pd–Se": 2.52, "Ag–Se": 2.66}, "neighbours": {"Ag": "4 Se (3 at 2.66 and 1 at 2.78 Å) and 1 Ag at 2.95 Å [AgSe₄, with angles of 67, 106 and 120°]", "Pd": "6 Se (2 at 2.52, 2 at 2.56 and 2 at 2.59 Å) [PdSe₆ octahedron, angles 71 to 98°]", "Se1": "2 Pd at 2.52 Å, 2 Ag at 2.66 and 2.78 Å and 2 Se at 2.93 and 2.99 Å", "Se2": "1 Se at 2.47 Å, 2 Pd at 2.56 and 2.59 Å and 1 Ag at 2.66 Å"}, "lowest_mixture_of_other_formulas": [{"formula": "PdSe2", "space_group": "Pbca", "share_of_atoms": 0.6, "formation_energy_eV_per_atom": -0.325, "structure_is_from": "the Materials Project"}, {"formula": "AgSe2", "space_group": "Pnnm", "share_of_atoms": 0.2, "formation_energy_eV_per_atom": -0.088, "structure_is_by_analogy": true}, {"formula": "Ag2Se", "space_group": "P2_12_12_1", "share_of_atoms": 0.2, "formation_energy_eV_per_atom": -0.132, "structure_is_from": "the Materials Project"}], "energy_above_that_mixture_meV_per_atom": 60}, "notes_on_the_results": {"notes": ["Through its 4 Se, Ag shares an edge with 1 Ag, and corners with 8 Pd. Through its 6 Se, Pd shares edges with 3 Pd, and corners with 8 Ag.", "No lower state came from starting with parallel or opposed spins."]}, "run_times": {"relaxation_and_ground_state": ["The learned potential PET-MAD, first guess at the structure, which DFT may not use (10 atoms): 13 s on 4 vCPUs (AMD EPYC).", "r²SCAN single point, 4 runs (10 atoms): from 12 s (150 k-points, light settings) to 15 s (160 k-points, light settings) on 4 vCPUs (AMD EPYC), summing to 55 s.", "r²SCAN single point, 9 runs: from 9 s (10 atoms, 150 k-points, spin-polarised, light settings) to 28 s (20 atoms, 80 k-points, spin-polarised, light settings) on 16 vCPUs (AMD EPYC), summing to 2.4 min.", "r²SCAN relaxation (10 atoms, 162 k-points, 6 steps): 13 s on 16 vCPUs (AMD EPYC).", "r²SCAN single point with band energies (10 atoms, 252 k-points, bands at 276 k-points): 10 s on 16 vCPUs (AMD EPYC).", "Together these used 49 vCPU-minutes."]}}